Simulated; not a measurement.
{"formula": "RbF", "space_group": "Fm-3m", "property": "an insulator's gap by self-consistent GW, with excitons in the screening", "method": {"name": "QSGW with the vertex, starting from the crystal as relaxed in r²SCAN", "program": "VASP 6.6.1; our DFT code", "as_run": ["QSGW with the vertex, by VASP on top of our DFT code's G₀W₀, on the structure that r²SCAN relaxed in our DFT code, without spin–orbit coupling or phonons. Starting from HSE06, the levels and orbitals are iterated in both G and the screening, first plainly and then with the attraction between electrons and holes in the screening."], "by_quantity": ["band gap, least direct gap: QSGW with the vertex"], "in_general": "Quasiparticle self-consistent GW, with a vertex that adds the attraction between electrons and holes to its screening, and so removes most of plain QSGW's excess. A like method missed measured gaps by 0.3 eV on average over 101 crystals (Großmann and colleagues, 2025). Spin–orbit coupling and phonons, which both narrow gaps, are left out. Our DFT code calculates the first step and VASP the further cycles. Our own scripts extrapolate the first step in plane waves and k-points, add the cycles' change, corrected for their coarse mesh, and interpolate onto denser bands.", "caveats": ["The vertex's step is from 27 k-points, with 8 filled bands and 46 empty ones. The numerical error is about ±0.27 eV, its largest part from the vertex's bands and cycles."]}, "notes": ["QSGW with the vertex, by VASP on top of our DFT code's G₀W₀, on the structure that r²SCAN relaxed in our DFT code, without spin–orbit coupling or phonons. Starting from HSE06, the levels and orbitals are iterated in both G and the screening, first plainly and then with the attraction between electrons and holes in the screening.", "The attraction between electrons and holes makes the electrons screen more strongly, and that is what narrows the gap."], "values": {"band_gap_by_QSGW_with_the_vertex_in_eV": 10.87, "least_direct_gap_by_QSGW_with_the_vertex_in_eV": 11.07}, "structure": {"cell": {"a": 5.636}, "sites": [["Rb", "4a", 0, 0, 0], ["F", "4b", 0.5, 0.5, 0.5]], "relaxed_in": "r²SCAN", "starting_structure": "a measured one from the Crystallography Open Database"}, "notes_on_the_results": {"notes": ["Band gap by QSGW with the vertex: 10.87 eV, indirect, from X to Γ. The least direct gap is 11.07 eV, at Γ.", "Between the two edge states HSE06 gives a gap of 7.64 eV, one step of GW from it gives 10.39, QSGW gives 12.11 and QSGW with the vertex gives 10.87."], "on_the_method": {"uncertainty_of_the_calculation": {"band gap": "0.27 eV"}}}, "run_times": {"this_calculation": ["Our DFT code, G₀W₀@HSE06 quasiparticle energies with their ground state, 2 runs (2 atoms, 110 bands, 100 eV screening cutoff): 11 s (4×4×4 k-mesh) and 21 s (128 k-points) on 4 vCPUs (Intel Xeon).", "Our DFT code, G₀W₀@r²SCAN quasiparticle energies with their ground state, 4 runs (2 atoms, 2×2×2 k-mesh): from 1 s (110 bands, 100 eV screening cutoff) to 2.5 min (1,502 bands, 600 eV screening cutoff) on 4 vCPUs (Intel Xeon), summing to 3.1 min.", "Our DFT code, r²SCAN single point with band energies, 2 runs (2 atoms, 6×6×6 k-mesh): 1 s (bands at 9 k-points) and 1 s (bands at 3 k-points) on 4 vCPUs (Intel Xeon)."]}}